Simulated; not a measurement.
{"material": "CdI₂-type PbCl₂ on InSe, antiparallel", "series": ["One layer on InSe, antiparallel, on a common lattice: the upper layer changes", "CdI₂-type PbCl₂ on one layer, antiparallel, on a common lattice: the lower layer changes"], "method": "Plane-wave PAW DFT in VASP, with static nuclei and a dipole correction, for a free-standing stack. It's relaxed in r²SCAN+rVV10 at 380 eV and 9×9 k-points, and again in each of rev-vdW-DF2, optB86b-vdW and LDA, on that method's own lattice. The layers are strained to one lattice, at which their tensions cancel, so there is no moiré. HSE06-D3(BJ) gives single points on the r²SCAN+rVV10 structures, at 350 eV and 6×6 k-points. Levels are generalised Kohn–Sham ones, on the mesh and the lines of symmetry, or for HSE06 on its mesh and at the main method's edges and valleys. Spin–orbit coupling is left out unless it's named, and starts with spin were tried in r²SCAN+rVV10. Each layer's type of structure is assumed, and it may never have been made in that form. The whole upper layer is shifted along the cell's long diagonal, and at each shift only its mean place in the plane is held. Each stacking keeps its symmetry, which in the hollows is threefold. Barriers and stresses are read from a Fourier series through those energies and slopes. Real bilayers switch by moving their walls, so the barrier gives no coercive field. The FFT grids are set by hand, so that compared runs share them, and VASP warns wherever one is under its accurate size.", "definitions": "In the eclipsed stacking the facing anions lie over each other, and the hollow ones are a third and two thirds of the cell's long diagonal from it. A stacking's letters are its planes' sites from the bottom, with capitals for the anions and a space between layers. Two layers are parallel if the sites run the same way from the first plane of each to its second. The binding energy is against the layers alone on the same lattice, per area of one interface, and a spacing is between the facing planes of atoms. The potential's step is the electrostatic potential in the vacuum above less that below, and so is positive where the dipole points up. An electron's vacuum level is that much higher below than above. The polarisation is the dipole per area, which is ε₀ times the step. The moved electrons are those that cross the middle of a gap as the layers are put together.", "known_errors": ["Against measurements, r²SCAN+rVV10's mean absolute error, as a share of their mean, is 16% for the steps of BN's and four dichalcogenides' parallel stacks of 2 to 6 layers (chiefly Wang et al., arXiv:2108.07659, and Cao et al., arXiv:2407.20303; 14 values, mostly too low; 18% in changes between like cases, with 13 of 16 the right way; mark met); 2.8% for a BN bilayer's steps up to 1.7 GPa (arXiv:2609.30491; 5 values, mostly too high; 13% in changes between like cases, with 10 of 10 the right way; mark met); 6% for the splittings at K between the layers of WSe₂ (2 values; 36% in changes between like cases, with 1 of 1 the right way; mark met); 7% for bilayers' shear modes (10 values, mostly too low; 29% in changes between like cases, with 4 of 4 the right way; mark met); 6% for their breathing modes (7 values, mostly too low; 48% in changes between like cases, with 5 of 5 the right way; mark met); 51% for a shear wall's width in WS₂ (Weston et al., arXiv:1911.12664, who don't define it; 1 value, too high; mark missed); 0.3% for hexagonal layers' lattice constants, against their bulk crystals' (11 values, mostly too high; 2.2% in changes between like cases, with 53 of 53 the right way; mark met); 1.6% for the distances between layers' middles, against their bulk crystals' (13 values, mostly too high; 3.4% in changes between like cases, with 67 of 67 the right way; mark met). The marks are our own, and were set beforehand.", "Barriers and binding energies weren't checked against measurements. In an early sample of these bilayers, the bridge's energy differs from the RPA's by 6% (40 cases, and 30% at worst) in r²SCAN+rVV10, and by 77% (40 cases, mostly above, and 124% at worst) in HSE06-D3(BJ). Neither the RPA nor HSE06-D3(BJ) has its own spacings, on which that energy depends steeply.", "The LDA has no long-range dispersion. Its binding energies in an early sample of bilayers differ from r²SCAN+rVV10's by 34% (144 cases, mostly below, and 50% at worst).", "In an early sample, Quantum ESPRESSO differs from VASP by 7% (47 cases, mostly below, and at worst −9.9 against +1.9 mV) in the step, and 11% (56 cases, mostly below, and 18% at worst) in the bridge's energy. Each such percentage is the sum of the differences' sizes over the sum of the values'. A later case can differ by more than the sample's worst.", "A Janus layer's own step differs between the codes through Quantum ESPRESSO's potentials, which were made for PBE. In one MoSSe layer its step is 11% under VASP's with PseudoDojo's and 5% over with SG15's, while harder potentials move VASP's by under 2%.", "Band edges and gaps weren't checked against measurements. These methods' gaps, HSE06's included, are usually under a free layer's quasiparticle gap.", "That coupling would move an edge on those atoms by tenths of an eV, and usually narrow the gap."], "layers_from_the_bottom": [{"layer": "InSe", "structure": "of GaSe's type", "r²SCAN+rVV10": {"own_lattice_constant_A": 4.005, "strain_percent": 1.64, "size_of_its_own_step_V": 0.0}}, {"layer": "CdI₂-type PbCl₂", "structure": "octahedral (T)", "r²SCAN+rVV10": {"own_lattice_constant_A": 4.302, "strain_percent": -5.37, "size_of_its_own_step_V": 0.0}}], "symmetry": "The two hollow stackings aren't related by symmetry, so they can differ in energy, and their dipoles needn't be opposite.", "lattice_constant_A": {"r²SCAN+rVV10": 4.071, "rev-vdW-DF2": 4.101, "optB86b-vdW": 4.086, "LDA": 4.011}, "binding_energy_in_the_lower_hollow_meV_per_A2": {"r²SCAN+rVV10": 12.23, "LDA": 8.25}, "stackings": {"first hollow": {"sites": "AbbA BaC", "spacing_A": {"r²SCAN+rVV10": 3.013, "rev-vdW-DF2": 2.978, "optB86b-vdW": 2.971, "LDA": 2.817}, "potential's_step_mV": {"r²SCAN+rVV10": 46.3, "rev-vdW-DF2": 39.7, "optB86b-vdW": 47.4, "LDA": 52.1, "HSE06-D3(BJ)": 43.3}, "upward_force_left_on_the_upper_layer_eV_per_A_per_cell": {"HSE06-D3(BJ)": -0.051}, "electrons_moved_up_1e12_per_cm2": {"r²SCAN+rVV10": [-0.64]}, "shear_mode_of_rigid_layers_per_cm": {"r²SCAN+rVV10": 13.7, "rev-vdW-DF2": 13.0, "optB86b-vdW": 13.4, "LDA": 14.3}, "breathing_mode_of_rigid_layers_per_cm": {"r²SCAN+rVV10": 24.6, "rev-vdW-DF2": 24.0, "optB86b-vdW": 24.6, "LDA": 26.2}, "gap_eV": {"r²SCAN+rVV10": 1.734, "rev-vdW-DF2": 1.232, "optB86b-vdW": 1.317, "LDA": 1.376, "HSE06": 2.094}, "valence_and_conduction_edges_against_the_vacuum_above_eV": {"r²SCAN+rVV10": [-6.089, -4.355], "rev-vdW-DF2": [-6.02, -4.787], "optB86b-vdW": [-5.991, -4.673], "LDA": [-6.005, -4.629], "HSE06": [-6.323, -4.229]}, "their_places": {"r²SCAN+rVV10": ["0.19 of the way from Γ to K, with 96% and 4% on the layers from the bottom", "Γ, with 91% and 9% on the layers from the bottom"], "HSE06": ["0.19 of the way from Γ to K, with 96% and 4% on the layers from the bottom", "Γ, with 92% and 8% on the layers from the bottom"]}}, "second hollow": {"sites": "AbbA CbA", "energy_over_the_first_hollow_meV_per_cell": {"r²SCAN+rVV10": 4.84, "rev-vdW-DF2": -0.83, "optB86b-vdW": -0.59, "LDA": 0.79, "HSE06-D3(BJ)": -1.6}, "spacing_A": {"r²SCAN+rVV10": 2.993, "rev-vdW-DF2": 2.915, "optB86b-vdW": 2.92, "LDA": 2.76}, "potential's_step_mV": {"r²SCAN+rVV10": 77.9, "rev-vdW-DF2": 77.8, "optB86b-vdW": 82.3, "LDA": 103.2, "HSE06-D3(BJ)": 77.5}, "upward_force_left_on_the_upper_layer_eV_per_A_per_cell": {"HSE06-D3(BJ)": -0.057}, "electrons_moved_up_1e12_per_cm2": {"r²SCAN+rVV10": [-1.53]}, "shear_mode_of_rigid_layers_per_cm": {"r²SCAN+rVV10": 13.6, "rev-vdW-DF2": 14.2, "optB86b-vdW": 14.3, "LDA": 15.5}, "breathing_mode_of_rigid_layers_per_cm": {"r²SCAN+rVV10": 23.3, "rev-vdW-DF2": 23.3, "optB86b-vdW": 23.6, "LDA": 24.7}, "gap_eV": {"r²SCAN+rVV10": 1.709, "rev-vdW-DF2": 1.205, "optB86b-vdW": 1.291, "LDA": 1.33, "HSE06": 2.071}, "valence_and_conduction_edges_against_the_vacuum_above_eV": {"r²SCAN+rVV10": [-6.051, -4.343], "rev-vdW-DF2": [-5.973, -4.768], "optB86b-vdW": [-5.947, -4.656], "LDA": [-5.942, -4.611], "HSE06": [-6.283, -4.212]}, "their_places": {"r²SCAN+rVV10": ["0.19 of the way from Γ to K, with 96% and 4% on the layers from the bottom", "Γ, with 90% and 10% on the layers from the bottom"], "HSE06": ["0.19 of the way from Γ to K, with 96% and 4% on the layers from the bottom", "Γ, with 91% and 9% on the layers from the bottom"]}}, "bridge": {"sites": "midway between the hollows", "energy_over_the_first_hollow_meV_per_cell": {"r²SCAN+rVV10": 20.43, "LDA": 19.01, "HSE06-D3(BJ)": 23.42}, "spacing_A": {"r²SCAN+rVV10": 3.153, "LDA": 2.961}, "potential's_step_mV": {"r²SCAN+rVV10": 55.8, "LDA": 69.1, "HSE06-D3(BJ)": 56.4}, "upward_force_left_on_the_upper_layer_eV_per_A_per_cell": {"HSE06-D3(BJ)": -0.053}}, "eclipsed": {"sites": "AbbA AcB", "energy_over_the_first_hollow_meV_per_cell": {"r²SCAN+rVV10": 77.08, "optB86b-vdW": 79.91, "LDA": 64.43, "HSE06-D3(BJ)": 105.31}, "spacing_A": {"r²SCAN+rVV10": 3.766, "rev-vdW-DF2": 3.699, "optB86b-vdW": 3.68, "LDA": 3.59}, "potential's_step_mV": {"r²SCAN+rVV10": 18.2, "rev-vdW-DF2": 26.2, "optB86b-vdW": 34.0, "LDA": 23.9, "HSE06-D3(BJ)": 24.8}, "upward_force_left_on_the_upper_layer_eV_per_A_per_cell": {"HSE06-D3(BJ)": -0.049}}}, "sliding_between_the_hollows": {"change_in_the_step_from_the_first_to_the_second_mV": {"r²SCAN+rVV10": 31.6, "rev-vdW-DF2": 38.1, "optB86b-vdW": 34.8, "LDA": 51.1, "HSE06-D3(BJ)": 34.2}, "half_the_change_in_polarisation_pC_per_m": {"r²SCAN+rVV10": 0.14, "rev-vdW-DF2": 0.168, "optB86b-vdW": 0.154, "LDA": 0.226, "HSE06-D3(BJ)": 0.151}, "methods_agree_on_that_change's_sign": "yes", "methods_agree_on_the_lower_hollow": "no", "barrier_from_the_lower_hollow_meV_per_cell": {"r²SCAN+rVV10": 20.56, "LDA": 19.08}, "barrier_from_the_lower_hollow_meV_per_A2": {"r²SCAN+rVV10": 1.433, "LDA": 1.37}, "barrier_from_the_higher_hollow_meV_per_cell": {"r²SCAN+rVV10": 15.72, "LDA": 18.3}, "largest_shear_stress_out_of_the_lower_hollow_MPa": {"r²SCAN+rVV10": 293.0, "optB86b-vdW": 287.0, "LDA": 291.0}}, "r²SCAN+rVV10_along_the_long_diagonal": {"shift_from_the_eclipsed_stacking_A": [0.0, 1.175, 2.35, 2.938, 3.525, 4.113, 4.701, 5.876], "energy_meV_per_cell": [77.08, 52.02, 0.0, 11.11, 20.43, 14.72, 4.84, 53.35], "spacing_A": [3.766, 3.469, 3.013, 3.093, 3.153, 3.088, 2.993, 3.475], "potential's_step_mV": [18.2, 33.0, 46.3, 47.9, 55.8, 66.6, 77.9, 36.5]}, "r²SCAN+rVV10_structure_in_the_first_hollow": {"cell_A": [[3.5254, -2.0354, 0.0], [3.5254, 2.0354, 0.0], [0.0, 0.0, 26.0]], "fractional_positions": {"Se": "0.0000 0.0000 0.2772; 0.0000 0.0000 0.4802", "In": "0.3333 0.3333 0.3251; 0.3333 0.3333 0.4324", "Cl": "0.3333 0.3333 0.5961; 0.6667 0.6667 0.7237", "Pb": "0.0000 0.0000 0.6598"}}, "run_times": ["r²SCAN+rVV10 relaxation in VASP, 13 runs (3 to 7 atoms): 77 to 538 s each on 8 vCPUs (AMD EPYC, Intel Xeon).", "r²SCAN+rVV10 relaxation in VASP, 8 runs (4 to 7 atoms): 197 to 745 s each on 16 vCPUs (AMD EPYC).", "r²SCAN+rVV10 single point and bands in VASP, 2 runs (7 atoms): 381 to 492 s each on 16 vCPUs (AMD EPYC).", "r²SCAN+rVV10 single points in VASP, 2 runs (7 atoms): 619 to 736 s each on 8 vCPUs (AMD EPYC).", "rev-vdW-DF2 relaxation in VASP, 18 runs (3 to 7 atoms): 32 to 404 s each on 8 vCPUs (AMD EPYC, Intel Xeon).", "rev-vdW-DF2 single point and bands in VASP, 2 runs (7 atoms): 158 to 193 s each on 8 vCPUs (AMD EPYC, Intel Xeon).", "rev-vdW-DF2 single point and bands with spin–orbit coupling in VASP, 2 runs (7 atoms): 446 to 638 s each on 16 vCPUs (AMD EPYC).", "rev-vdW-DF2 single points in VASP, 2 runs (7 atoms): 340 to 509 s each on 8 vCPUs (AMD EPYC, Intel Xeon).", "optB86b-vdW relaxation in VASP, 18 runs (3 to 7 atoms): 22 to 538 s each on 8 vCPUs (AMD EPYC, Intel Xeon).", "optB86b-vdW single point and bands in VASP, 2 runs (7 atoms): 157 to 169 s each on 8 vCPUs (Intel Xeon).", "optB86b-vdW single points in VASP, 2 runs (7 atoms): 321 to 419 s each on 8 vCPUs (AMD EPYC, Intel Xeon).", "LDA relaxation in VASP, 18 runs (3 to 7 atoms): 13 to 538 s each on 8 vCPUs (AMD EPYC, Intel Xeon).", "LDA single point and bands in VASP, 2 runs (7 atoms): 107 to 138 s each on 8 vCPUs (AMD EPYC, Intel Xeon).", "LDA single points in VASP, 2 runs (7 atoms): 265 to 318 s each on 8 vCPUs (AMD EPYC, Intel Xeon).", "HSE06-D3(BJ) single point in VASP, 4 runs (7 atoms): 448 to 1,112 s each on 32 vCPUs (AMD EPYC).", "r²SCAN+rVV10 single points with spin in VASP, 2 runs (7 atoms): 566 to 724 s each on 8 vCPUs (AMD EPYC).", "r²SCAN+rVV10 single points of the layers, together and alone, in VASP, 2 runs (7 atoms): 285 to 347 s each on 8 vCPUs (Intel Xeon)."]}